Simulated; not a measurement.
{"formula": "Co4Ga", "space_group": "P-1", "property": "orbital make-up of the electronic states", "method": {"name": "r²SCAN, with Löwdin's projections of the states", "program": "our DFT code", "known_error": "In our tests on 61 crystals, our DFT code and VASP agreed within 0.05 eV on a centre and 1 point on a share nine times in ten, but another choice of orbitals often changes a share by 10 to 60% of itself, and typically moves a centre by 0.1 eV, or by 0.3 for an early metal's d and 0.7 for a metal's p."}, "notes": ["Our DFT code projects the states on free atoms' orbitals, made orthogonal by Löwdin's method, and our own script averages over energy, so counts and shares are approximate.", "A shell's centre is the mean energy of the middle 80% of its filled states, over all its element's atoms, and its marks are the means around their 10% and 90% points. Its count includes its share of the bonds, so a formally empty shell has one too.", "Energies are from the Fermi level, and states are counted down to −12 eV, or −17 for Ga 4s and Ga 4p. A shell may have gaps between its marks, so its centre is a mean and needn't be a level. Weight in a distant band can pull a mark far out, and the centre too.", "Densities of states are of both spins, and are converged to about 5%, except beside narrow peaks and in dips. Those at the Fermi level are averaged over about 0.1 eV, so beside a steep edge they take in its tail.", "The rest of the states lies in shells that aren't named, such as most elements' outer s, or in no orbital, as between the atoms. Most metals' empty p shells aren't projected on, so their neighbours' counts and shares take in part of that weight.", "The remaining notes are on the crystal's structure and ground state.", "r²SCAN puts the magnetic metals Cr, Fe and Co too low in energy beside many of their compounds, so one that has been made can seem unstable, most of all where that element is among its competing phases.", "r²SCAN can give a metal moments that are too large, or that the real one lacks, and can choose the wrong order."], "caution": "The crystal's structure or ground state is in some doubt; see the notes after the results.", "structure": {"cell": {"a": 4.39, "b": 6.689, "c": 8.681, "alpha": 101.53, "beta": 98.73, "gamma": 109.93}, "sites": [["Co", "2i", 0.0007, 0.2479, 0.3766], ["Co", "2i", 0.0036, 0.7513, 0.1249], ["Co", "2i", 0.197, 0.1444, 0.6262], ["Co", "2i", 0.1982, 0.6453, 0.8782], ["Co", "2i", 0.3956, 0.5474, 0.624], ["Co", "2i", 0.4022, 0.051, 0.3762], ["Co", "2i", 0.4025, 0.0511, 0.8743], ["Co", "2i", 0.4106, 0.5557, 0.1229], ["Ga", "2i", 0.2018, 0.6509, 0.3733], ["Ga", "2i", 0.2082, 0.1589, 0.1297]], "relaxed_in": "r²SCAN", "starting_structure": "a calculated one from the Alexandria database"}, "values": {"filled_shells": {"Co 3d": {"electrons_per_atom": 7.8, "centre_eV": -2.75, "lower_mark_eV": -4.7, "upper_mark_eV": -0.9}, "Ga 4s": {"electrons_per_atom": 1.3, "centre_eV": -8.01, "lower_mark_eV": -10.3, "upper_mark_eV": -3.2}, "Ga 4p": {"electrons_per_atom": 2.8, "centre_eV": -4.45, "lower_mark_eV": -7.5, "upper_mark_eV": -1.4}}, "states_at_the_fermi_level_per_eV_per_atom": 0.69, "mean_states_per_eV_per_atom_in_ranges_from_the_fermi_level": {"−1.5 to 0 eV": 0.95, "−0.3 to 0 eV": 0.68, "0 to 0.3 eV": 0.69, "0 to 1.5 eV": 0.95}, "shares_at_the_fermi_level_percent": {"Co 3d": 85, "Ga 4p": 6, "Ga 4s": 2, "the rest": 7}, "states_at_the_fermi_level_per_eV_per_atom_of_its_element": {"Co 3d": 0.73, "Ga 4s": 0.053, "Ga 4p": 0.22}}, "ground_state": {"method": "r²SCAN", "program": "our DFT code", "energy_above_hull_meV_per_atom": 52, "magnetic_order": "ferromagnetic", "kind_of_order_is_decided_in_this_method": false}, "notes_on_the_results": {"notes": ["Within 1.5 eV of the Fermi level the density of states, per eV and atom and averaged over about 0.1 eV, is highest (1.51) at the lower end of that range. Within 1.5 eV of the Fermi level it is lowest (0.65) at −0.10 eV.", "The remaining notes are on the crystal's structure and ground state.", "The search of magnetic orders also led to another form, with space group P2_1/c and 11.43 Å³ per atom, which is 43 meV per atom lower, and which the energy above the hull doesn't count.", "The magnetic order is undecided, since the lowest states are too close to rank with confidence."]}, "run_times": {"this_property": ["Our DFT code, r²SCAN single point with density of states (20 atoms, 270 k-points, 1,408-point k-mesh for the density of states, spin-polarised): 9.6 min on 16 vCPUs (AMD EPYC)."]}}